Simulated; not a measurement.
{"formula": "RbZnPuTe3", "space_group": "Cmcm", "property": "refractive index and optical absorption", "method": {"name": "r²SCAN+rVV10 by independent particles, moved to HSE06's gap, without excitons, local fields, phonons or spin–orbit coupling", "program": "dft", "known_error": "We have no test on magnets, and in our tests on 54 other crystals with direct gaps over 1.2 eV, it missed the refractive index measured below the gap by 3% on average."}, "notes": ["Spin–orbit coupling, which is left out, splits a partly filled f shell, and may change the gap and this spectrum markedly.", "The onsets share the error of HSE06's gap. We have no test on such magnets, and in our tests on four magnetic dioxides of actinides HSE06 missed the measured gap by 0.3 eV on average.", "Coordinates of k are in the reciprocal axes of the conventional cell.", "The remaining notes are on the crystal's structure and ground state.", "A partly filled 5f shell has several states in r²SCAN, and a calculation can end in one that is up to 0.1 eV per atom above the lowest, with another gap and another ranking of the magnetic orders.", "r²SCAN+rVV10 can choose the wrong magnetic order, or give one to a crystal that really has none."], "caution": "Some of these results are doubtful; see the notes after them.", "structure": {"cell": {"a": 4.44, "b": 15.887, "c": 11.847}, "sites": [["Rb", "4c", 0, 0.2541, 0.25], ["Zn", "4c", 0, 0.54, 0.25], ["Pu", "4a", 0, 0, 0], ["Te", "4c", 0, 0.9361, 0.25], ["Te", "8f", 0, 0.3692, 0.564]], "relaxed_in": "r²SCAN+rVV10", "starting_structure": "a calculated one from the Alexandria database"}, "values": {"refractive_index_at_long_wavelengths": 2.49, "electronic_permittivity": 6.22, "refractive_index_at_589_nm": 2.95, "refractive_index_at_589_nm_by_polarisation": {"along a": 3.31, "along b": 2.55, "along c": 2.94}, "birefringence_at_long_wavelengths": 0.209, "birefringence_at_589_nm": 0.755, "abbe_number": null, "onset_of_direct_absorption_at_1_per_μm_eV": 2.01, "onset_above_band_gap_eV": 0.37, "onset_of_direct_absorption_at_10_per_μm_eV": 2.2, "direct_absorption_at_589_nm_per_μm": 2.0, "efficiency_of_an_ideal_solar_cell_0.5_μm_thick_by_direct_absorption_percent": 18.6}, "ground_state": {"method": "r²SCAN+rVV10", "program": "dft", "energy_above_hull_meV_per_atom": 0, "magnetic_order": "ferromagnetic", "kind_of_order_is_decided_in_this_method": false}, "notes_on_the_results": {"notes": ["Every transition is moved up by 1.07 eV, which makes the least direct gap 1.81 eV, as in HSE06. The band gap in HSE06 is 1.64 eV, and without phonons nothing is absorbed between the two.", "The transition across r²SCAN+rVV10's least direct gap, at the zone-boundary point k = (0.5, 0.5, 0), is forbidden or nearly so: its Kane energy 2|p|²/m is under 0.01 eV. The first transition at that point whose mean Kane energy is 1 eV or more lies 2.20 eV higher.", "Some polarisation reaches 1 per μm at 1.94 eV, and at 2.16 eV all of them do, a spread of 0.22 eV. By axis, it is first reached at 2.12 eV along a, 2.16 eV along b and 1.94 eV along c.", "Up to 9 eV, the mean ε₂, smoothed by 0.1 eV, has peaks of 2.7 at 2.3 eV, 9.8 at 5.4 eV and 8.2 at 7.5 eV.", "Light of 589 nm lies above the direct gap, so the index there is the real part of a complex one, which we haven't tested and which can change fast with the wavelength. The mean index doesn't rise from 656 nm to 486, where it is 2.77 and 2.59, so it has no Abbe number.", "Sunlight (AM1.5G) offers 24.5 mA/cm² above the band gap of 1.64 eV, of which a film 500 nm thick on a mirror, with no reflection at its front, absorbs 15.2 by direct transitions. With only the radiative loss of a perfect absorber with that gap, a film's efficiency would be 18.6%. That is as uncertain as the absorption near the edge.", "The shift exceeds the gap that it corrects, so the strength of the absorption near the edge is uncertain. Where that absorption is strong, the index is uncertain too, even at long wavelengths. In a magnet one shift for all transitions is crude, and those within an ion's own shell, which colour many such crystals, are missing. With Pu, spin–orbit coupling could lower the edge by anything from almost nothing to about 1.2 eV, and no value from this spectrum is corrected for that. If p, d or f levels of Pu and Te form a band edge, spin–orbit coupling mixes them, which can brighten a weak or forbidden transition, though not one that parity forbids, and can shrink the spread between polarisations. r²SCAN+rVV10 misplaces the f levels of Pu, so the transitions from or to them are unreliable.", "The remaining notes are on the crystal's structure and ground state.", "The ground state's moments on plutonium are the spins alone, without the orbital moments that spin–orbit coupling brings. The real moments on plutonium, and their order, may be quite different, or they may vanish.", "The magnetic order is undecided, since the lowest states are too close to rank with confidence.", "The gap depends on the order: in r²SCAN+rVV10 and on the same k-points, another state, with opposed spins and no net moment, has a gap that is 0.07 eV wider.", "In r²SCAN+rVV10, a gap as narrow as this crystal's is often half the real one, or less."]}, "run_times": {"this_property": ["HSE06 single point with band energies, 2 runs (12 atoms, 24 k-points, bands at 7 k-points, spin-polarised): 14 to 23 min each on 16 vCPUs (Intel Xeon).", "PBEsol+U single point, 2 runs (12 atoms, 10 k-points, spin-polarised): 31 to 84 s each on 4 vCPUs (Intel Xeon).", "PBEsol+U search for the lowest filling of the orbitals (12 atoms, 10 k-points, spin-polarised, light settings): 2.7 min on 4 vCPUs (Intel Xeon).", "r²SCAN+rVV10 single point with independent-particle optics, 2 runs (12 atoms, 120 k-points, spin-polarised): 2.5 min (1 k-point for the optics, 45 empty bands) and 22 min (96 empty bands, k·p interpolation between the k-points) on 16 vCPUs (Intel Xeon).", "Together these used 17 vCPU-hours."]}}